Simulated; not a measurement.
{"material": "amorphous As₃₅Ge₂₃In₁₀Se₃₂", "nominal_atomic_percent": {"As": 35.0, "Ge": 23.0, "In": 10.0, "Se": 32.0}, "how_its_cells_were_made": "A learned potential (a NEP) cooled 6 melts of about 100 atoms (starting temperature 1200 K) at 0.7 K/ps, under 0.3 GPa, and another, PET-MAD, annealed them. VASP, in r²SCAN+rVV10 without spin, then relaxed each glass's atoms and volume at 0 K. The melts were cooled under a load, which was chosen to bring six trial glasses near their measured densities. So fast a quench leaves more disorder than a real glass has, and the composition may really crystallise or unmix.", "cell": "Number 2 of 6. One cell's values scatter about the glass's.", "atoms_in_the_cell": {"As": 36, "Ge": 24, "In": 10, "Se": 33}, "structure": {"method": "A learned potential's quench, last relaxed in r²SCAN+rVV10 by our DFT code.", "cubic_cell_side_angstrom": 14.024, "positions_angstrom": {"As": [[5.58, 8.56, 12.62], [12.35, 9.25, 8.3], [8.12, 7.72, 0.04], [5.77, 3.15, 10.31], [5.03, 10.24, 10.9], [0.3, 1.66, 9.49], [9.96, 8.58, 12.75], [8.0, 11.89, 12.81], [0.36, 10.81, 1.71], [2.52, 12.76, 4.87], [2.2, 12.37, 1.18], [1.83, 9.59, 3.35], [10.82, 11.91, 10.91], [3.66, 0.32, 9.64], [12.11, 7.42, 13.37], [3.48, 2.86, 2.65], [11.22, 5.51, 0.6], [12.44, 11.03, 12.49], [0.85, 10.95, 5.19], [13.37, 12.06, 3.58], [0.55, 12.44, 12.07], [12.26, 6.1, 11.23], [4.19, 12.09, 12.28], [1.58, 13.97, 8.32], [11.65, 10.26, 4.04], [2.97, 10.53, 13.74], [5.15, 9.79, 0.71], [5.89, 12.05, 0.07], [3.56, 11.48, 3.01], [11.37, 9.56, 1.68], [12.55, 3.9, 13.4], [3.36, 2.75, 9.81], [13.77, 0.71, 11.72], [13.24, 8.4, 4.27], [11.6, 11.86, 0.69], [9.34, 12.92, 0.66]], "Ge": [[1.91, 2.48, 0.77], [8.53, 13.98, 9.35], [4.89, 4.55, 1.44], [0.78, 4.58, 0.12], [2.99, 9.19, 10.13], [10.2, 8.21, 8.83], [10.36, 0.87, 13.59], [12.08, 1.38, 4.44], [9.15, 0.62, 6.43], [5.28, 1.02, 5.1], [6.79, 1.69, 1.13], [12.42, 11.57, 9.07], [5.22, 0.37, 7.69], [10.01, 6.99, 10.89], [7.88, 12.14, 6.3], [7.73, 9.69, 5.52], [12.11, 2.05, 0.91], [13.55, 7.77, 9.93], [0.76, 12.05, 9.6], [9.94, 8.34, 5.49], [9.09, 8.63, 2.1], [11.38, 0.2, 11.47], [1.71, 5.1, 3.71], [5.27, 6.97, 4.78]], "In": [[12.96, 6.85, 6.41], [12.16, 1.11, 8.1], [3.68, 6.78, 13.13], [5.58, 1.85, 12.68], [8.63, 1.0, 2.95], [4.41, 11.52, 6.17], [8.42, 5.01, 0.17], [6.78, 7.07, 8.88], [3.43, 5.68, 7.44], [12.32, 6.3, 2.91]], "Se": [[6.11, 12.1, 8.16], [0.5, 6.2, 8.4], [6.98, 1.87, 8.62], [2.92, 1.38, 12.96], [11.79, 12.72, 7.12], [7.57, 2.14, 5.16], [2.69, 6.94, 5.26], [5.52, 4.63, 13.17], [8.12, 9.33, 8.66], [8.96, 2.71, 12.91], [3.08, 3.15, 7.43], [7.06, 3.95, 2.32], [6.12, 5.59, 6.83], [9.44, 6.79, 3.62], [8.14, 5.58, 10.63], [0.81, 6.4, 1.68], [7.2, 13.75, 11.54], [2.01, 10.33, 8.3], [5.4, 9.06, 6.18], [10.78, 2.83, 2.78], [6.27, 12.79, 4.54], [11.0, 2.6, 6.33], [4.28, 6.77, 1.78], [1.77, 5.33, 12.15], [0.13, 1.03, 1.62], [10.32, 1.71, 9.94], [1.06, 8.82, 11.5], [7.57, 10.14, 3.07], [4.8, 0.85, 2.27], [4.09, 7.04, 9.64], [13.45, 4.7, 4.77], [10.3, 6.42, 7.19], [10.22, 13.54, 4.39]]}}, "density": {"method": "The volume that VASP's r²SCAN+rVV10 gave after the learned potential's quench.", "known_error": "It was about 4% under the measured density in 32 chalcogenide glasses and films.", "g_per_cm3": 4.93}, "thermal_conductivity": {"method": "Calculated by the harmonic theory of Allen and Feldman, in r²SCAN+rVV10 without spin, by our plane-wave PAW DFT code. That relaxed the cell's atoms again at its volume, to 0.003 eV/Å, and found its force constants by perturbation theory, at 300 eV and Γ. They were interpolated to 4×4×4 wavevectors, with the long-ranged forces of the Born charges. A mode's diffusivity sums its couplings to the others by the heat flux, and we gave that sum's delta function a Gaussian's standard deviation of 0.44 meV, which is four spacings of the lower half of the modes. The modes have Bose–Einstein statistics, and the structure is frozen at every temperature. Anharmonicity, the long free paths of sound waves, any electrons' heat and a film's interfaces are left out.", "known_error": "It usually reads low, and it failed its check on changes. For about 35 chalcogenide glasses and films at room temperature, it gave a median of about 0.75 of the measured value, and 0.6 to 1.15 for eight in ten. Most bulk selenides read about 0.7, as did Ge₂Sb₂Te₅, the best-measured film, while one laboratory's films and two Te-rich glasses mostly read high. It followed the changes among bulk Ge–Ga–Se glasses, but among like tellurides it did worse than assuming none. Other temperatures are unchecked, and many such glasses soften or crystallise below 600 K.", "at_300_k_w_per_m_k": 0.183, "along_x_y_and_z_at_300_k_w_per_m_k": [0.215, 0.144, 0.19], "by_temperature_w_per_m_k": {"100 K": 0.162, "150 K": 0.174, "200 K": 0.179, "250 K": 0.181, "300 K": 0.183, "400 K": 0.184, "500 K": 0.185, "600 K": 0.185}}, "dielectric_response": {"method": "Perturbation theory in r²SCAN+rVV10 by our DFT code, on one shifted k-point, with the ions' part from the harmonic modes at Γ. One soft mode can dominate that part in a cell.", "known_error": "These weren't checked against measurements, and defect levels in a quenched cell's gap can inflate them. In 99 chalcogenide cells the electronic constant was a median 6% above that of a method in VASP, and the static one 9%. In this cell, the program warned that the k-points may be too few for this response.", "electronic_dielectric_constant": 11.5, "static_dielectric_constant": 17.7, "mean_born_charges_e": {"As": -0.19, "Ge": 1.84, "In": 3.06, "Se": -2.06}}, "run_times": ["r²SCAN+rVV10 relaxation, perturbation theory with a field and Allen–Feldman sums in our DFT code (103 atoms): 1,088 s on 16 vCPUs (AMD EPYC)."]}